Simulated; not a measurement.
{"formula": "Cr2TiS4", "space_group": "Cm", "property": "electric field gradients and quadrupole couplings", "method": {"name": "r²SCAN", "program": "dft", "known_error": "In our tests on 74 crystals, none a known magnet or with a U, 83 quadrupole couplings lay typically 10% from the measured ones, but small ones can be far off, and in four salts with nearly degenerate d orbitals Fe's Mössbauer splittings were mostly 1.6 to 3 times too large."}, "notes": ["The gradients are for atoms at rest. Vzz is the tensor's principal value of largest size. A coupling is the size of eQVzz/h, for the isotope's tabulated quadrupole moment Q (Stone, IAEA, INDC(NDS)-0833, 2021). A site's number counts its element's sites in the structure's order.", "The gradients are those of the magnetic state, whose order, uneven filling of the orbitals or slight distortion can give a site a gradient or an asymmetry that the structure's symmetry forbids. Where it makes a site's atoms differ, the largest is given. An NQR line leaves out the hyperfine field of that order, which would split it.", "The remaining notes are on the crystal's structure and ground state.", "r²SCAN can choose the wrong magnetic order, or give one to a crystal that really has none."], "caution": "Some of these results are doubtful; see the notes after them.", "structure": {"cell": {"a": 12.851, "b": 3.465, "c": 5.984, "beta": 116.51}, "sites": [["Cr", "2a", 0, 0, 0], ["Cr", "2a", 0.26, 0, 0.2762], ["Ti", "2a", 0.5201, 0, 0.5558], ["S", "2a", 0.1367, 0, 0.8288], ["S", "2a", 0.3824, 0, 0.7342], ["S", "2a", 0.6244, 0, 0.2954], ["S", "2a", 0.892, 0, 0.2481]], "relaxed_in": "r²SCAN", "starting_structure": "a calculated one from the Materials Project"}, "values": {"sites": {"Cr1": {"Vzz_1e21_V_per_m2": -0.81, "asymmetry": 0.72, "isotope": "53Cr", "quadrupole_coupling_size_MHz": 2.95, "highest_NQR_line_MHz": 1.6}, "Cr2": {"Vzz_1e21_V_per_m2": -1.68, "asymmetry": 0.22, "isotope": "53Cr", "quadrupole_coupling_size_MHz": 6.1, "highest_NQR_line_MHz": 3.07}, "Ti": {"Vzz_1e21_V_per_m2": -1.85, "asymmetry": 0.98, "isotope": "49Ti", "quadrupole_coupling_size_MHz": 11.1, "highest_NQR_line_MHz": 2.12}, "S1": {"Vzz_1e21_V_per_m2": -4.14, "asymmetry": 0.7, "isotope": "33S", "quadrupole_coupling_size_MHz": 6.95, "highest_NQR_line_MHz": 3.74}, "S2": {"Vzz_1e21_V_per_m2": -5.34, "asymmetry": 0.26, "isotope": "33S", "quadrupole_coupling_size_MHz": 8.96, "highest_NQR_line_MHz": 4.53}, "S3": {"Vzz_1e21_V_per_m2": -3.9, "asymmetry": 0.04, "isotope": "33S", "quadrupole_coupling_size_MHz": 6.54, "highest_NQR_line_MHz": 3.27}, "S4": {"Vzz_1e21_V_per_m2": -2.64, "asymmetry": 0.97, "isotope": "33S", "quadrupole_coupling_size_MHz": 4.44, "highest_NQR_line_MHz": 2.54}}}, "ground_state": {"method": "r²SCAN", "program": "dft", "energy_above_hull_meV_per_atom": 21, "magnetic_order": "antiferromagnetic"}, "notes_on_the_results": {"notes": ["Where the asymmetry is near 1, Vzz's sign and axis say little.", "The remaining notes are on the crystal's structure and ground state.", "Another structure of this formula, one from the Materials Project in space group C2/m, lies 10 meV per atom below the crystal.", "Calculated moments can open a gap as narrow as this crystal's in one that is really a metal, as r²SCAN's do in TaSe₂, though a real gap may also be wider."]}, "run_times": {"this_property": ["r²SCAN single point with electric field gradients (14 atoms, 392 k-points, spin-polarised): 74 s on 16 vCPUs (AMD EPYC)."]}}